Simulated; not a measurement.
{"formula": "Eu2Mg3H10", "space_group": "C2/m", "property": "band gap", "method": {"name": "HSE06, without phonons or spin–orbit coupling", "program": "our DFT code", "known_error": "In our tests on three rock-salt chalcogenides of divalent europium, HSE06's gap was 1 to 1.5 eV narrower than the measured one, and we have no test on its other compounds."}, "notes": ["With divalent europium this gap depends on the code: VASP's is usually about 0.3 eV narrower than our DFT code's.", "HSE06 with spin–orbit coupling isn't set up here for magnets.", "Coordinates of k are in the reciprocal axes of the conventional cell.", "The remaining notes are on the crystal's structure and ground state.", "The measured crystal that matches it was made under high pressure, and may be only metastable at normal pressure.", "r²SCAN can make the volume of a compound of divalent Eu 5% too small.", "r²SCAN puts europium's filled 4f states too high, so the real gap may be much wider than r²SCAN's.", "r²SCAN can choose the wrong magnetic order, or give one to a crystal that really has none."], "structure": {"cell": {"a": 17.378, "b": 5.62, "c": 7.246, "beta": 110.93}, "sites": [["Eu", "4i", 0.1165, 0, 0.722], ["Eu", "4i", 0.2231, 0, 0.3186], ["Mg", "4g", 0, 0.2415, 0], ["Mg", "4i", 0.3245, 0, 0.9755], ["Mg", "4i", 0.4248, 0, 0.5524], ["H", "4e", 0.25, 0.25, 0], ["H", "4h", 0, 0.2642, 0.5], ["H", "4i", 0.0118, 0, 0.1919], ["H", "4i", 0.2598, 0, 0.7019], ["H", "4i", 0.3638, 0, 0.2579], ["H", "4i", 0.4808, 0, 0.823], ["H", "8j", 0.1151, 0.2244, 0.0337], ["H", "8j", 0.1542, 0.2526, 0.4817]], "relaxed_in": "r²SCAN", "starting_structure": "a calculated one from the Materials Project"}, "values": {"band_gap_eV": 2.18, "gap_type": "direct", "valence_top_at": "zone-boundary point k = (0, 0, 0.5)", "conduction_bottom_at": "zone-boundary point k = (0, 0, 0.5)", "least_direct_gap_eV": 2.18, "band_gap_with_spin_orbit_eV": null}, "ground_state": {"method": "r²SCAN", "program": "our DFT code", "energy_above_hull_meV_per_atom": 14, "band_gap_eV": 0.63, "magnetic_order": "ferromagnetic"}, "notes_on_the_results": {"notes": ["Both edges belong to the majority spin."]}, "run_times": {"this_property": ["Our DFT code, HSE06 single point with band energies (30 atoms, 36 k-points, bands at 6 k-points, spin-polarised): 85 s on 16 vCPUs (AMD EPYC)."]}}